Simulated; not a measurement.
{"formula": "Mg6Ag5Ge", "space_group": "P2/m", "property": "Bader charges", "method": {"name": "r²SCAN, with Bader's analysis of the density", "program": "our DFT code", "known_error": "In our tests on over 100 crystals, our DFT code's and VASP's mean charges of an element differed by 0.01 e in the median, and by about 0.3 e at most, in perchlorates, where our DFT code's match a calculation with all the electrons."}, "notes": ["Sites are numbered by element in the order of the structure's list, and are given only where an element's atoms differ by 0.05 e or more.", "A Bader charge is not an oxidation state: in a salt it's usually smaller, and in an alloy it also counts how the atoms share the space.", "Our own script averages the atoms' charges, and gives any maximum of the density on a bond between two like atoms of a non-metal or metalloid to those atoms.", "Electrons between the atoms, as in an electride, count as an atom's unless the density has a maximum there."], "values": {"mean_charges_e": {"Mg": 1.56, "Ag": -1.51, "Ge": -1.79}, "charges_of_unlike_sites_e": {"Ag1": -1.41, "Ag2": -1.64, "Ag3": -1.44}, "mean_basin_volumes_Å3": {"Mg": 6.3, "Ag": 29.6, "Ge": 32.4}}, "structure": {"cell": {"a": 4.628, "b": 6.752, "c": 7.321, "beta": 107.65}, "sites": [["Mg", "2i", 0, 0.251, 0], ["Mg", "4o", 0.3326, 0.2462, 0.6658], ["Ag", "1d", 0.5, 0, 0], ["Ag", "2m", 0.1632, 0, 0.3263], ["Ag", "2n", 0.173, 0.5, 0.3448], ["Ge", "1e", 0.5, 0.5, 0]], "relaxed_in": "r²SCAN", "starting_structure": "a calculated one from the Alexandria database"}, "ground_state": {"method": "r²SCAN", "program": "our DFT code", "energy_above_hull_meV_per_atom": 50, "magnetic_order": "none"}, "run_times": {"this_property": ["Our DFT code, r²SCAN single point with Bader charges (12 atoms, 400 k-points): 17 s on 16 vCPUs (AMD EPYC)."]}}